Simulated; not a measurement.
{"film": "organosilicate glass (SiCOH) with one methyl group to three Si", "guest": "Zn", "method": "Plane-wave PAW DFT in our DFT code, at Γ, in fixed periodic cells with one added atom of the guest. Many starts were proposed by a learned potential, and r²SCAN found every structure here, with a cutoff of 330 eV, coarse grids and a held total spin. Energies are single points at those structures, with a free spin and the program's search for lower electronic states, in r²SCAN, r²SCAN+rVV10 and PBEsol at 570 eV, and in HSE06 and DD-PBE0 at 510 eV. (The cutoffs are smooth, and the program's warnings quote their upper ends, 10% higher.) Another method may prefer another site, spin or path than r²SCAN's. DD-PBE0 is PBE0 with 1/ε∞ of exact exchange, here 0.48. A full shell with a wide gap was tested for a magnetic state only in r²SCAN. There is no spin–orbit coupling, and no thermal or zero-point term. A cell's highest filled and lowest empty Kohn–Sham levels are given where they lie at the guest, shifted for its images, which can put them outside the gap.", "cells": "The film is modelled by 5 periodic cells, with no surface, which were chosen from 12 for a low energy and a wide gap. Each was built from chosen groups, with no dangling bond, by Wooten, Winer and Weaire's bond switching on our own rough springs, at a chosen 1.72 g/cm³, so its chemistry is assumed, and a deposited film has more defects. The learned potential PET-MAD-S 1.6 then relaxed each, with or without a brief anneal, and kept whichever of 60 or more local disturbances lowered it, and r²SCAN+rVV10 relaxed it to zero stress. This record uses 3 of them.", "check_against_measurements": "We found no measured energy of solution or charge level to check these against. Ten ions' bonds in silica, two silicate glasses and As₂Se₃ were a mean of 3.7% from those in X-ray absorption, and mostly too long, which missed our mark of 3%. The measured ions have compensating charges nearby, which these lack, and six are in a glass of another composition.", "known_errors": "Cells scatter by a median 0.14 eV, and in 10 trials another seed's first search moved the stablest energy by a mean of 0.15 eV (each about 6% of a typical one), and at worst by 0.65 eV. In cells four times as large, 9 energies at charge +1 moved by a mean of 0.02 eV (about 1%), 16 at +2 by 0.10 eV (2%), and 10 at higher charges by 0.25 eV (5%), and at worst by 0.53 eV. About a tenth of charged sites have a potential that is centred away from the guest, and can be further off. VASP's r²SCAN, at the same structures, differed from 21 energies of solution by a mean of 0.04 eV (1.5%). A search twice as hard found a site over 0.1 eV lower for 16 of 81 charges, and ended that much higher for 3. Real films have rarer and deeper sites, and other defects, than a few small cells do, and their density may differ.", "film_alone": {"atoms_in_a_cell": {"Si": 30, "C": 10, "O": 55, "H": 30}, "density_g_per_cm3": 1.79, "r²SCAN_permittivity_at_Γ_as_a_median_of_three_cells": {"static": 3.27, "optical": 2.07}, "gap_at_Γ_eV": {"r²SCAN": 6.36, "r²SCAN+rVV10": 6.22, "PBEsol": 5.68, "HSE06": 7.25, "DD-PBE0": 10.12}}, "definitions": "An energy of solution is that of moving one atom from its own crystal (hcp Zn, relaxed in each semilocal method on a dense mesh), or from the vacuum, to the lowest site found in a cell. Any electrons go to or from the middle of that method's gap. A real contact sets another Fermi level, and each eV higher adds the charge × 1 eV, so a negative energy needn't mean that the metal dissolves. A charge is the whole cell's, and needn't be the guest's oxidation state. Its images are corrected by Kumagai and Oba's scheme. Charges from 0 to +2 were tried. A learned potential relaxed over 100 starts in a cell, in its voids and its bonds, and at each charge r²SCAN relaxed the lowest few and some others. The guest replaces no atom, so a slow reaction with the film could end lower. A charge has values only if r²SCAN leaves no loose electron, hole or spin in the film in at least half of the cells, though the film's own bonds may take up or give a pair of electrons. A level under 0 or over the gap lies in a band. Two of the film's atoms count as bonded up to 0.33 Å over their covalent radii's sum, unless both are Si, Ge, B or P and they share two or more N, O or C neighbours. A bond is listed as broken or made only if their distance also changes by over 0.5 Å, and a metal's contacts with metals, Si or Ge aren't listed.", "stablest_charge_at_mid-gap": {"r²SCAN": "0", "r²SCAN+rVV10": "0", "PBEsol": "0", "HSE06": "0", "DD-PBE0": "0"}, "its_mean_energy_of_solution_eV": {"from_its_crystal": {"r²SCAN": 1.4, "r²SCAN+rVV10": 1.41, "PBEsol": 1.52}, "from_the_free_atom": {"r²SCAN": -0.07, "r²SCAN+rVV10": -0.27, "PBEsol": -0.06, "HSE06": 0.06, "DD-PBE0": 0.08}}, "mean_charge_levels_over_the_valence_edge_eV": {"r²SCAN": {"+2/+1": 2.11, "+1/0": 2.16}, "r²SCAN+rVV10": {"+2/+1": 2.14, "+1/0": 2.2}, "PBEsol": {"+2/0": 1.86}, "HSE06": {"+2/0": 2.76}, "DD-PBE0": {"+2/+1": 4.63, "+1/0": 4.67}}, "methods_agree_on": {"the_stablest_charge": true, "the_sign_from_its_crystal": true, "the_sign_from_the_free_atom": false}, "by_charge": {"0": {"mean_from_its_crystal_eV": {"r²SCAN": 1.4, "r²SCAN+rVV10": 1.41, "PBEsol": 1.52}, "mean_from_the_free_atom_eV": {"r²SCAN": -0.07, "r²SCAN+rVV10": -0.27, "PBEsol": -0.06, "HSE06": 0.06, "DD-PBE0": 0.08}, "r²SCAN_lowest_sites": {"cell 1": {"from_its_crystal_eV": 1.42, "film's_bonds_changed": "none", "neighbours_Å": "none (the nearest is H at 2.90)", "guest's_Bader_charge_e": 0.07, "cell's_moment_μB": 0, "highest_filled_level": {"over_the_film's_valence_edge_eV": 1.91, "share_on_the_guest": 0.79}, "atoms_within_3.6_Å_of_the_guest_xyz": "H 1.89 -1.92 1.08; H 2.71 1.66 -0.29; O -2.22 2.27 -0.78; O -0.08 -2.67 -1.98; H -0.64 2.73 1.84; H 0.26 -2.40 2.63; O -3.31 -0.03 -1.42"}, "cell 2": {"from_its_crystal_eV": 1.41, "film's_bonds_changed": "none", "neighbours_Å": "none (the nearest is H at 2.81)", "guest's_Bader_charge_e": 0.08, "cell's_moment_μB": 0, "highest_filled_level": {"over_the_film's_valence_edge_eV": 1.81, "share_on_the_guest": 0.78}, "atoms_within_3.6_Å_of_the_guest_xyz": "H -0.68 2.01 -1.84; H 1.35 -1.06 2.64; H 2.70 -0.26 1.82; H -0.17 3.23 0.59; O 0.29 -2.92 -1.57; O -2.66 -1.22 1.87; H 2.14 -0.62 -2.78"}, "cell 3": {"from_its_crystal_eV": 1.37, "film's_bonds_changed": "none", "neighbours_Å": "none (the nearest is H at 3.33)", "guest's_Bader_charge_e": 0.06, "cell's_moment_μB": 0, "highest_filled_level": {"over_the_film's_valence_edge_eV": 1.96, "share_on_the_guest": 0.85}, "atoms_within_3.6_Å_of_the_guest_xyz": "H -0.53 1.97 -2.64; O 3.42 -0.76 -0.58; O -2.07 1.72 2.37"}}}, "+1": {"mean_from_its_crystal_eV": {"r²SCAN": 2.42, "r²SCAN+rVV10": 2.33, "PBEsol": 2.61}, "mean_from_the_free_atom_eV": {"r²SCAN": 0.95, "r²SCAN+rVV10": 0.64, "PBEsol": 1.03, "HSE06": 0.97, "DD-PBE0": 0.47}, "r²SCAN_lowest_sites": {"cell 1": {"from_its_crystal_eV": 2.31, "charge_correction_in_that_eV": 0.45, "film's_bonds_changed": "none", "neighbours_Å": "O 2.12, O 2.15, O 2.36", "guest's_Bader_charge_e": 0.79, "cell's_moment_μB": 1.0, "guest's_Hirshfeld_moment_μB": 0.66, "highest_filled_level": {"over_the_film's_valence_edge_eV": 1.21, "share_on_the_guest": 0.62}, "lowest_empty_level": {"over_the_film's_valence_edge_eV": 2.95, "share_on_the_guest": 0.59}, "atoms_within_3.6_Å_of_the_guest_xyz": "O -0.64 1.18 -1.64; O 2.06 -0.63 -0.07; O 0.06 -1.18 -2.04; O 1.96 1.79 -0.60; Si -0.63 0.06 -2.84; H -1.39 -2.12 1.68; Si 3.01 0.72 -0.02; O 1.36 -0.40 2.93; Si 2.36 -2.24 0.09; O 1.18 -3.02 -0.67; Si -1.06 2.81 -1.64; Si 0.17 -2.83 -1.95; H -1.80 2.85 0.69; O 0.20 1.96 2.97; H -3.32 0.33 1.30"}, "cell 2": {"from_its_crystal_eV": 2.44, "charge_correction_in_that_eV": 0.45, "film's_bonds_changed": "none", "neighbours_Å": "O 2.10, O 2.20", "guest's_Bader_charge_e": 0.8, "cell's_moment_μB": 1.0, "guest's_Hirshfeld_moment_μB": 0.71, "highest_filled_level": {"over_the_film's_valence_edge_eV": 0.76, "share_on_the_guest": 0.68}, "lowest_empty_level": {"over_the_film's_valence_edge_eV": 2.45, "share_on_the_guest": 0.65}, "atoms_within_3.6_Å_of_the_guest_xyz": "O -0.42 0.65 1.95; O 1.21 1.37 -1.23; O 1.48 -1.02 2.17; Si 0.82 0.20 3.00; O 1.30 -0.64 -2.95; Si 2.09 0.66 -2.48; Si -1.79 1.52 2.36; O -0.17 3.34 -0.13; Si 1.14 3.04 -0.98; H 2.73 -2.06 -0.47; O -2.18 2.49 1.15; H 1.51 -3.23 0.07"}, "cell 3": {"from_its_crystal_eV": 2.51, "charge_correction_in_that_eV": 0.48, "film's_bonds_changed": "none", "neighbours_Å": "O 2.16, O 2.18, O 2.46", "guest's_Bader_charge_e": 0.8, "cell's_moment_μB": 1.0, "guest's_Hirshfeld_moment_μB": 0.69, "highest_filled_level": {"over_the_film's_valence_edge_eV": 1.08, "share_on_the_guest": 0.64}, "lowest_empty_level": {"over_the_film's_valence_edge_eV": 2.73, "share_on_the_guest": 0.63}, "atoms_within_3.6_Å_of_the_guest_xyz": "O -2.08 -0.22 0.54; O 0.38 -2.11 0.41; O 1.77 -1.06 -1.35; Si 1.93 -2.20 -0.17; O -2.22 -0.36 -2.05; H -0.41 2.54 -1.85; Si -3.08 0.10 -0.77; O -1.21 -1.82 2.39; Si -2.49 -0.92 1.99; H 2.22 1.95 -1.52; H -1.28 3.05 -0.39; H 0.47 3.29 -0.51; Si -0.38 -2.96 1.60; H 0.04 -2.38 -2.50; O 2.95 -1.56 0.94; C -0.46 3.31 -1.07"}}}, "+2": {"mean_from_its_crystal_eV": {"r²SCAN": 3.5, "r²SCAN+rVV10": 3.29, "PBEsol": 3.49}, "mean_from_the_free_atom_eV": {"r²SCAN": 2.02, "r²SCAN+rVV10": 1.61, "PBEsol": 1.91, "HSE06": 1.78, "DD-PBE0": 0.9}, "r²SCAN_lowest_sites": {"cell 1": {"from_its_crystal_eV": 3.63, "charge_correction_in_that_eV": 1.85, "film's_bonds_changed": "none", "neighbours_Å": "O 2.02, O 2.05, O 2.08, O 2.14", "guest's_Bader_charge_e": 1.41, "cell's_moment_μB": 0, "lowest_empty_level": {"over_the_film's_valence_edge_eV": 2.76, "share_on_the_guest": 0.41}, "atoms_within_3.6_Å_of_the_guest_xyz": "O -0.92 1.41 1.11; O 0.40 0.26 -1.99; O 1.81 0.30 0.98; O -1.67 -1.31 -0.32; H 0.29 -2.46 0.47; O -0.58 2.44 -1.26; C 1.03 -2.49 1.28; Si 2.41 -1.27 1.24; Si -1.42 2.65 0.08; Si 0.66 -1.17 -2.87; Si -0.07 1.78 -2.64; Si -0.37 1.68 2.70; Si -2.14 -1.49 -1.93; O -1.86 -1.42 2.28; O -0.11 0.20 3.29; Si -2.75 -1.58 0.96; O 1.73 -2.01 -2.01; Si 2.33 1.87 1.57; H 0.51 -2.53 2.24; O -0.80 -1.90 -2.74; O -2.69 -0.03 -2.32; H 1.74 3.12 -0.48"}, "cell 2": {"from_its_crystal_eV": 3.28, "charge_correction_in_that_eV": 1.83, "film's_bonds_changed": "none", "neighbours_Å": "O 2.06, O 2.09, O 2.11, O 2.11, O 2.20", "guest's_Bader_charge_e": 1.42, "cell's_moment_μB": 0, "lowest_empty_level": {"over_the_film's_valence_edge_eV": 2.94, "share_on_the_guest": 0.41}, "atoms_within_3.6_Å_of_the_guest_xyz": "O 1.16 -1.66 -0.41; O -1.66 -1.04 0.73; O 0.33 0.92 1.86; O 1.50 0.56 -1.37; O -1.34 -0.55 -1.66; Si 2.43 -0.85 -1.17; Si -2.60 -0.97 -0.66; O -1.26 2.61 0.79; Si -1.19 -2.20 1.89; Si -0.03 2.58 1.81; O -0.33 -1.35 2.96; Si 0.37 0.04 3.32; Si 1.19 1.54 -2.71; Si 0.79 -3.27 -0.14; O -0.18 -3.22 1.16; Si -0.97 -0.44 -3.29; O -0.14 0.94 -3.39"}, "cell 3": {"from_its_crystal_eV": 3.58, "charge_correction_in_that_eV": 1.86, "film's_bonds_changed": "none", "neighbours_Å": "O 2.04, O 2.06, O 2.07, O 2.11, O 2.37", "guest's_Bader_charge_e": 1.41, "cell's_moment_μB": 0, "lowest_empty_level": {"over_the_film's_valence_edge_eV": 2.67, "share_on_the_guest": 0.44}, "atoms_within_3.6_Å_of_the_guest_xyz": "O 0.13 -1.16 1.67; O 1.35 -0.66 -1.41; O 0.88 1.86 0.14; O -1.57 1.05 -0.94; O -0.74 1.18 1.92; Si -0.97 -0.29 2.63; Si 0.43 2.31 1.67; Si -1.01 1.38 -2.51; Si 2.88 0.06 -1.11; O -0.50 -0.04 -3.11; O 3.15 -0.07 0.46; Si 1.47 2.55 -1.27; Si 0.82 -0.98 -3.01; O 0.27 2.36 -2.34; O -2.41 -0.86 2.17; Si 1.06 -2.56 2.05; Si -2.86 1.95 -0.20; O 2.72 1.59 -1.60"}}}}, "doubts": ["Some of these results are doubtful; see the notes after them."], "notes_on_the_results": {"doubts": ["No lower charge than the stablest was tried."]}, "run_times": ["the guest's starting places, by geometry alone, 3 runs: 11 to 13 s each on 4 vCPUs (AMD EPYC).", "relaxations with a learned potential, and not DFT, 18 runs (126 atoms): 6 to 31 s each on one shared H100.", "relaxations at each charge, in r²SCAN at the searches' cutoff, in our DFT code, 3 runs (126 atoms): 890 to 1,254 s each on 8 vCPUs (AMD EPYC, Intel Xeon).", "single points in r²SCAN, then r²SCAN+rVV10, then PBEsol, with the search for lower states, in our DFT code, 12 runs (125 to 126 atoms): 50 to 324 s each on 8 vCPUs (AMD EPYC, Intel Xeon).", "single points in HSE06, then DD-PBE0, with the search for lower states, in our DFT code, 3 runs (125 atoms): 14 to 23 s each on one H200.", "single points in HSE06, then DD-PBE0, with the search for lower states, in our DFT code, 5 runs (126 atoms): 149 to 521 s each on 16 vCPUs (AMD EPYC, AMD EPYC 9755, Intel Xeon, Intel Xeon 6975P-C).", "single points in HSE06, then DD-PBE0, with the search for lower states, in our DFT code, 4 runs (126 atoms): 17 to 31 s each on one H100.", "relaxations of the film with the guest taken out, in r²SCAN at the searches' cutoff, in our DFT code, 3 runs (125 atoms): 270 to 425 s each on 4 vCPUs (Intel Xeon).", "the free atom in r²SCAN, in our DFT code (1 atoms): 19 s on 8 vCPUs (AMD EPYC).", "the free atom in r²SCAN+rVV10, in our DFT code (1 atoms): 18 s on 8 vCPUs (AMD EPYC).", "the free atom in PBEsol, in our DFT code (1 atoms): 8 s on 8 vCPUs (AMD EPYC).", "the free atom in HSE06, in our DFT code (1 atoms): 29 s on 8 vCPUs (AMD EPYC).", "the free atom in DD-PBE0, in our DFT code (1 atoms): 33 s on 8 vCPUs (AMD EPYC).", "the guest's own crystal, relaxed in r²SCAN, in our DFT code (2 atoms): 11 s on 8 vCPUs (AMD EPYC).", "the guest's own crystal, relaxed in r²SCAN+rVV10, in our DFT code (2 atoms): 12 s on 8 vCPUs (AMD EPYC).", "the guest's own crystal, relaxed in PBEsol, in our DFT code (2 atoms): 8 s on 8 vCPUs (AMD EPYC)."]}